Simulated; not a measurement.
{"material": "Ti₃Ir on diamond(110)", "family": "contacts to diamond", "design": {"semiconductor": "diamond", "face": "(110)", "contact": "Ti3Ir", "termination": null}, "name": "Ti₃Ir on diamond(110)", "semiconductor": "diamond", "semiconductor_face": "(110)", "contact": "Ti3Ir", "contact_structure": "relaxed from COD 1537950", "contact_space_group": "Pm-3n", "spin": "none, so any magnetic order is left out", "terminating_element": null, "segregated_element": null, "method": "Periodic cells of alternating semiconductor and contact, each with two interfaces and its own orientation of the contact, which takes the strain. The learned potential PET-MAD chose each cell's endings and arrangement. Our DFT code then relaxed all but the semiconductor's middle in r²SCAN (PAW, 480 eV). A barrier joins r²SCAN's Fermi level to the bulk's HSE06 band edges through the electrostatic potential in that middle, with spin–orbit coupling in the valence edge. It and the interface energy are means of the cell's two interfaces. The interface energy is against the bulk semiconductor and the strained contact, whose strain energy is the learned potential's, at the chemical potentials given, which are in the middle of any range that is left free, and against the pure element for any added atoms. That with no reservoir has each cell at the potentials that favour it least, of those that the two crystals allow. A relaxation has settled once its forces are under 0.12 eV/Å and the next step promises under 0.03 eV, or once they are under 0.35 eV/Å and two steps have gained under 0.03 eV.", "check_against_measurements": {"summary": "This method failed its comparison with measurements on such contacts. Against published hole barriers of 38 contacts on bare or terminated diamond, it was 0.62 eV off (root mean square), and 0.31 eV too high on average. The difference between two contacts or terminations was 0.66 eV off, which ties with the 0.67 eV of predicting none. Compounds and interface energies are unchecked. That comparison came before terminated faces were made to keep their order, and a rerun of most of those cases was no better. The calculated gap is 5.30 eV, against a measured 5.47 (as quoted by Baumann and Nemanich, Journal of Applied Physics 83, 2072, 1998). So these values are this method's, and aren't known to be a real contact's.", "properties": {}}, "notes": ["with one cell, the barrier is that of the arrangement found, and another search could give a different one", "every interface is clean and at 0 K; the search lets the outer 3 to 4 Å of each crystal mix, which for a reactive metal can take up most or all of the contact, as that may be only 11 Å thick", "the search is short and can miss the lowest arrangement, and the barriers have no image lowering or band bending", "the k-mesh is shifted to leave out the zone's centre, so states at a band's very edge aren't sampled; a negative barrier means that the Fermi level lies in the band, and its size is rough", "VASP supplied the band edges' small steps from the k-mesh to the true extrema, and the spin–orbit shift"], "electron_barrier_eV": 4.2, "hole_barrier_eV": 1.1, "hse06_band_gap_eV": 5.3, "interface_energy_J_per_m2": 2.5, "interface_energy_with_no_reservoir_J_per_m2": 2.68, "values_are": "means over the cells", "cells_without_a_result": 0, "barrier_standard_error_eV": 0.14, "barrier_standard_error_is": "from the 0.14 eV by which such a contact's cells usually scatter", "chemical_potentials_against_the_elements_eV": {"C": 0.0, "Ti": -0.41, "Ir": -1.24}, "cells": [{"contact_face": "(110)", "contact_strains_percent": [0.8, 0.8], "area_angstrom2": 35.9, "formula": "C106Ir8Ti26", "electron_barrier_eV": 4.2, "hole_barrier_eV": 1.1, "interface_energy_J_per_m2": 2.5, "k_mesh": [6, 4, 1], "largest_force_eV_per_angstrom": 0.186, "relaxation_settled": true, "thickest_mixed_layer_angstrom": 0.1, "contact_atoms": 34, "contact_atoms_over_3.6_angstrom_from_the_semiconductors": 20, "structure_from_the_learned_potential": {"lattice_angstrom": [[5.035, 0.0, 0.0], [0.0, 7.121, 0.0], [2.187, -3.569, 31.886]], "species": ["Ti", "Ti", "Ir", "Ir", "Ti", "Ti", "C", "Ti", "Ti", "C", "C", "C", "C", "C", "C", "C", "C", "C", "C", "C", "C", "C", "C", "C", "C", "C", "C", "C", "C", "C", "C", "C", "C", "C", "C", "C", "C", "C", "C", "C", "C", "C", "C", "C", "C", "C", "C", "C", "C", "C", "C", "C", "C", "C", "C", "C", "C", "C", "C", "C", "C", "C", "C", "C", "C", "C", "C", "C", "C", "C", "C", "C", "C", "C", "C", "C", "C", "C", "C", "C", "C", "C", "C", "C", "C", "C", "C", "C", "C", "C", "C", "C", "C", "C", "C", "C", "C", "C", "C", "C", "C", "C", "C", "C", "C", "C", "C", "C", "C", "C", "C", "C", "C", "Ti", "Ti", "C", "Ti", "Ti", "Ir", "Ir", "Ti", "Ti", "Ti", "Ti", "Ti", "Ti", "Ir", "Ir", "Ti", "Ti", "Ti", "Ti", "Ti", "Ti", "Ir", "Ir", "Ti", "Ti", "Ti", "Ti"], "cartesian_positions_angstrom": [[0.122, 4.147, -10.956], [2.627, 2.01, -10.637], [2.658, 4.91, -10.313], [0.102, 1.478, -10.095], [1.117, 6.286, -8.79], [1.3, 3.395, -8.496], [1.513, 1.237, -8.489], [3.614, 0.209, -8.414], [3.801, 3.591, -8.417], [1.309, 1.824, -6.986], [1.245, 5.305, -6.936], [2.51, 6.142, -6.928], [3.796, 1.83, -6.928], [5.005, 6.185, -6.925], [3.775, 5.298, -6.931], [0.02, 2.674, -6.877], [2.552, 2.697, -6.848], [1.271, 0.879, -5.713], [2.52, 7.117, -5.694], [5.04, 0.006, -5.692], [3.783, 0.887, -5.691], [1.262, 4.443, -5.648], [3.782, 4.427, -5.644], [0.019, 3.558, -5.632], [2.521, 3.561, -5.627], [1.259, 1.782, -4.419], [5.032, 6.242, -4.404], [2.516, 6.239, -4.407], [5.036, 2.668, -4.392], [1.256, 5.354, -4.4], [3.78, 1.776, -4.403], [3.776, 5.345, -4.41], [2.521, 2.666, -4.387], [0.0, 0.0, -3.147], [3.777, 4.451, -3.147], [0.0, 3.561, -3.147], [3.777, 0.89, -3.147], [2.518, 0.0, -3.147], [1.259, 4.451, -3.147], [2.518, 3.561, -3.147], [1.259, 0.89, -3.147], [1.259, 1.78, -1.888], [0.0, 6.231, -1.888], [1.259, 5.341, -1.888], [0.0, 2.67, -1.888], [3.777, 1.78, -1.888], [2.518, 6.231, -1.888], [3.777, 5.341, -1.888], [2.518, 2.67, -1.888], [2.518, 3.561, -0.629], [1.259, 0.89, -0.629], [2.518, 0.0, -0.629], [1.259, 4.451, -0.629], [0.0, 3.561, -0.629], [3.777, 0.89, -0.629], [0.0, 0.0, -0.629], [3.777, 4.451, -0.629], [3.777, 5.341, 0.629], [2.518, 2.67, 0.629], [3.777, 1.78, 0.629], [2.518, 6.231, 0.629], [1.259, 5.341, 0.629], [0.0, 2.67, 0.629], [1.259, 1.78, 0.629], [0.0, 6.231, 0.629], [0.0, 0.0, 1.888], [3.777, 4.451, 1.888], [0.0, 3.561, 1.888], [3.777, 0.89, 1.888], [2.518, 0.0, 1.888], [1.259, 4.451, 1.888], [2.518, 3.561, 1.888], [1.259, 0.89, 1.888], [1.259, 1.78, 3.147], [0.0, 6.231, 3.147], [1.259, 5.341, 3.147], [0.0, 2.67, 3.147], [3.777, 1.78, 3.147], [2.518, 6.231, 3.147], [3.777, 5.341, 3.147], [2.518, 2.67, 3.147], [5.032, 0.006, 4.392], [2.515, 0.001, 4.395], [3.77, 0.89, 4.398], [1.26, 4.451, 4.402], [2.518, 3.561, 4.407], [1.258, 0.892, 4.402], [5.04, 3.564, 4.406], [3.778, 4.448, 4.412], [2.519, 6.234, 5.648], [1.258, 1.779, 5.669], [5.035, 6.228, 5.654], [1.264, 5.337, 5.658], [5.039, 2.676, 5.669], [3.78, 1.788, 5.661], [2.518, 2.672, 5.674], [3.771, 5.336, 5.685], [2.51, 0.013, 6.882], [5.026, -0.002, 6.9], [1.254, 0.883, 6.917], [3.779, 0.879, 6.908], [0.0, 3.568, 6.956], [1.26, 4.445, 6.944], [2.526, 3.554, 6.96], [3.768, 4.435, 6.98], [2.495, 6.267, 8.104], [5.033, 6.237, 8.143], [0.029, 2.626, 8.189], [1.268, 1.748, 8.205], [2.535, 2.588, 8.196], [1.253, 5.391, 8.186], [3.791, 1.742, 8.2], [3.74, 5.387, 8.249], [1.25, 0.039, 9.68], [1.432, 3.776, 9.676], [3.518, 4.803, 9.757], [3.752, 6.961, 9.756], [3.924, 2.732, 10.058], [4.947, 5.043, 11.357], [2.391, 1.348, 11.58], [2.418, 5.567, 11.889], [4.919, 0.589, 12.222], [3.608, 3.144, 13.166], [1.056, 3.169, 12.99], [4.907, 5.741, 13.929], [2.379, 0.371, 13.961], [2.366, 4.9, 14.782], [4.875, 1.324, 14.808], [4.881, 4.012, 15.706], [2.339, 2.227, 15.738], [3.615, 6.664, 16.574], [1.096, 6.668, 16.574], [4.892, 2.222, 17.416], [2.349, 4.016, 17.447], [2.359, 1.323, 18.341], [4.868, 4.896, 18.368], [4.842, 0.367, 19.188], [2.316, 5.74, 19.222], [3.626, 3.137, 19.987], [1.139, 3.163, 20.16]]}, "structure_relaxed_in_r2scan": {"lattice_angstrom": [[5.035, 0.0, 0.0], [0.0, 7.121, 0.0], [2.207, -3.522, 31.783]], "species": ["Ti", "Ti", "Ir", "Ir", "Ti", "Ti", "C", "Ti", "Ti", "C", "C", "C", "C", "C", "C", "C", "C", "C", "C", "C", "C", "C", "C", "C", "C", "C", "C", "C", "C", "C", "C", "C", "C", "C", "C", "C", "C", "C", "C", "C", "C", "C", "C", "C", "C", "C", "C", "C", "C", "C", "C", "C", "C", "C", "C", "C", "C", "C", "C", "C", "C", "C", "C", "C", "C", "C", "C", "C", "C", "C", "C", "C", "C", "C", "C", "C", "C", "C", "C", "C", "C", "C", "C", "C", "C", "C", "C", "C", "C", "C", "C", "C", "C", "C", "C", "C", "C", "C", "C", "C", "C", "C", "C", "C", "C", "C", "C", "C", "C", "C", "C", "C", "C", "Ti", "Ti", "C", "Ti", "Ti", "Ir", "Ir", "Ti", "Ti", "Ti", "Ti", "Ti", "Ti", "Ir", "Ir", "Ti", "Ti", "Ti", "Ti", "Ti", "Ti", "Ir", "Ir", "Ti", "Ti", "Ti", "Ti"], "cartesian_positions_angstrom": [[0.13, 4.184, -10.915], [2.61, 1.886, -10.495], [2.673, 4.983, -10.267], [0.04, 1.565, -10.096], [1.118, 6.323, -8.801], [1.314, 3.461, -8.486], [1.505, 1.274, -8.517], [3.625, 0.174, -8.373], [3.802, 3.587, -8.418], [1.303, 1.835, -7.008], [1.232, 5.318, -6.93], [2.49, 6.146, -6.924], [3.79, 1.828, -6.932], [5.005, 6.196, -6.916], [3.764, 5.305, -6.938], [0.017, 2.669, -6.881], [2.549, 2.699, -6.843], [1.266, 0.88, -5.708], [2.513, 7.124, -5.708], [5.036, 0.011, -5.7], [3.779, 0.89, -5.674], [1.253, 4.441, -5.656], [3.777, 4.445, -5.647], [0.008, 3.562, -5.646], [2.52, 3.572, -5.628], [1.259, 1.78, -4.42], [5.036, 6.241, -4.409], [2.517, 6.236, -4.414], [5.037, 2.668, -4.4], [1.257, 5.352, -4.409], [3.778, 1.779, -4.404], [3.779, 5.349, -4.407], [2.517, 2.668, -4.39], [0.0, 0.0, -3.147], [3.777, 4.451, -3.147], [0.0, 3.561, -3.147], [3.777, 0.89, -3.147], [2.518, 0.0, -3.147], [1.259, 4.451, -3.147], [2.518, 3.561, -3.147], [1.259, 0.89, -3.147], [1.259, 1.78, -1.888], [0.0, 6.231, -1.888], [1.259, 5.341, -1.888], [0.0, 2.67, -1.888], [3.777, 1.78, -1.888], [2.518, 6.231, -1.888], [3.777, 5.341, -1.888], [2.518, 2.67, -1.888], [2.518, 3.561, -0.629], [1.259, 0.89, -0.629], [2.518, 0.0, -0.629], [1.259, 4.451, -0.629], [0.0, 3.561, -0.629], [3.777, 0.89, -0.629], [0.0, 0.0, -0.629], [3.777, 4.451, -0.629], [3.777, 5.341, 0.629], [2.518, 2.67, 0.629], [3.777, 1.78, 0.629], [2.518, 6.231, 0.629], [1.259, 5.341, 0.629], [0.0, 2.67, 0.629], [1.259, 1.78, 0.629], [0.0, 6.231, 0.629], [0.0, 0.0, 1.888], [3.777, 4.451, 1.888], [0.0, 3.561, 1.888], [3.777, 0.89, 1.888], [2.518, 0.0, 1.888], [1.259, 4.451, 1.888], [2.518, 3.561, 1.888], [1.259, 0.89, 1.888], [1.259, 1.78, 3.147], [0.0, 6.231, 3.147], [1.259, 5.341, 3.147], [0.0, 2.67, 3.147], [3.777, 1.78, 3.147], [2.518, 6.231, 3.147], [3.777, 5.341, 3.147], [2.518, 2.67, 3.147], [5.032, 0.0, 4.4], [2.518, 0.0, 4.399], [3.775, 0.894, 4.406], [1.259, 4.452, 4.41], [2.517, 3.563, 4.41], [1.257, 0.892, 4.403], [5.035, 3.565, 4.408], [3.776, 4.449, 4.414], [2.521, 6.231, 5.648], [1.257, 1.786, 5.669], [5.036, 6.229, 5.655], [1.261, 5.343, 5.666], [5.036, 2.68, 5.666], [3.778, 1.794, 5.671], [2.517, 2.676, 5.673], [3.778, 5.342, 5.683], [2.518, 0.009, 6.889], [5.028, -0.005, 6.906], [1.258, 0.878, 6.905], [3.785, 0.878, 6.914], [0.002, 3.567, 6.961], [1.259, 4.447, 6.933], [2.525, 3.561, 6.969], [3.773, 4.438, 6.969], [2.486, 6.254, 8.102], [5.018, 6.224, 8.141], [0.031, 2.63, 8.176], [1.272, 1.738, 8.196], [2.545, 2.582, 8.184], [1.245, 5.383, 8.192], [3.804, 1.753, 8.19], [3.732, 5.391, 8.268], [1.234, 0.02, 9.677], [1.409, 3.729, 9.637], [3.531, 4.832, 9.778], [3.721, 7.02, 9.744], [3.915, 2.759, 10.06], [4.995, 5.126, 11.355], [2.355, 1.426, 11.524], [2.427, 5.451, 11.756], [4.9, 0.629, 12.174], [3.61, 3.069, 13.278], [1.053, 3.132, 12.997], [4.92, 5.681, 13.873], [2.378, 0.247, 13.864], [2.37, 4.819, 14.771], [4.881, 1.236, 14.776], [4.887, 3.965, 15.729], [2.34, 2.03, 15.716], [3.618, 6.569, 16.519], [1.102, 6.565, 16.519], [4.899, 2.038, 17.33], [2.35, 3.974, 17.314], [2.357, 1.252, 18.269], [4.869, 4.836, 18.272], [4.859, 0.266, 19.183], [2.321, 5.708, 19.168], [3.626, 3.101, 19.773], [1.153, 3.162, 20.044]]}}], "notes_on_the_results": {"notes": ["the search could add or remove atoms at the chemical potentials given, as if from a reservoir, and the interface energy includes what that gained; had the two crystals been their only source, with pure elements left over, the same cells would give 2.68 J/m², or less if those elements reacted in turn"]}, "run_times": ["structure search with the learned potential PET-MAD (140 atoms): 788 s on 16 vCPUs (Intel Xeon).", "r²SCAN relaxation in our DFT code (140 atoms): 481 s on 16 vCPUs (Intel Xeon).", "r²SCAN single point in our DFT code (140 atoms): 624 s on 16 vCPUs (Intel Xeon)."]}